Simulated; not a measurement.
{"reaction": "CoBr2 + NH3 → CoBr(NH2) + HBr", "what": "Exchange of Br in cobalt dibromide with NH3, in the gas", "ligands": {"NH2": "amido"}, "about": "Each species is calculated as one uncharged molecule in vacuum, in its lowest form found, whatever its form in a real solid, liquid or vapour. Molecules are chosen to fill series, and some have never been made.", "series": ["Exchange of Br in MBr2 with NH3, in the gas", "Exchange of X in CoX2 with NH3, in the gas", "Exchange of Br in CoBr2 with a co-reactant, in the gas"], "method": {"program": "The DFT code, in Gaussian basis sets, with all electrons and scalar relativity (X2C).", "structures": "Shapes, conformers and spins were searched with the learned potential OrbMol-v2. The lowest few of each spin were then relaxed in PBE0-D3(BJ), which also gave the harmonic vibrations. That used x2c-TZVPPall on C and H, and the energies' basis on other atoms.", "energies": "Single points on those structures, each with a search for lower electronic states, in x2c-TZVPPall (quadruple zeta from K on) with added diffuse functions, and with no counterpoise correction. Open shells are unrestricted, and so is a singlet where that lowers it. Each species has the spin that is lowest in ωB97M-V, which is the main method. ωB97M(2) is a double hybrid. Its second-order term can fail badly for a partly filled d shell, above all in the first row.", "CCSD(T)": "On restricted Hartree–Fock orbitals, in x2c-TZVPPall, plus MP2's change on going to x2c-QZVPPall with added diffuse functions. Hf to Hg instead have cc-pwCVTZ-PP and cc-pwCVQZ-PP, with core potentials. The valence is correlated, with any shells just under it, and the rest is frozen. It isn't extrapolated to a complete basis.", "thermal_terms": "An ideal gas at 1 bar, of rigid rotors with PBE0-D3(BJ)'s unscaled harmonic vibrations. The entropy of modes under about 100 cm⁻¹ is damped by Grimme's formula. Only one conformer counts, so entropies and free energies of floppy molecules are rough. All the methods share these terms, and the spin–orbit shift.", "charges_and_bond_orders": "Intrinsic charges and spin populations come from the DFT code's own form of intrinsic atomic orbitals, and bond orders are Wiberg–Mayer indices in similar orbitals.", "spin_orbit_coupling": "Only degenerate radicals' first-order lowering is counted, from their PBE0 orbitals, or for a free atom from the DFT code's built-in PBE atom."}, "check_against_measurements": "This reaction counts as unchecked, as the check had too few cases like it. On 30 measured exchange enthalpies (nearly all the mean, per ligand, of replacing all of a centre's halides, methyls or hydrides with HF or water), ωB97M-V is off by a mean of 5 kJ/mol (11%), and passes the marks that were set beforehand.", "check_of_the_search": "Of 139 random reactions that were searched again, with 2.5 times the effort and other random starts, 0 of 263 species and 2 of 32 saddles came out over 4 kJ/mol lower. The largest fall in a barrier was 41 kJ/mol (13%). The reaction enthalpies moved by a mean of 0.1 kJ/mol (0.04%). That leaves out 1 whose repeat hadn't ended.", "doubts": ["Some of these results are doubtful; see the notes after them."], "products_less_reactants": {"enthalpy_at_298_K_kJ_per_mol": {"ωB97M-V": 114.3, "PBE0-D3(BJ)": 113.8, "r²SCAN-D4": 109.3, "ωB97M(2)": 114.7, "CCSD(T)": 111.4}, "agreement": "The 5 values agree on its sign. They span 5 kJ/mol, or 5% of ωB97M-V's.", "its_parts_kJ_per_mol": {"ωB97M-V electronic energy": 122.4, "spin–orbit shift": 6.1, "PBE0-D3(BJ) zero-point energy": -13.3, "heating to 298 K": -1.0}, "PBE0-D3(BJ)_entropy_at_298_K_J_per_mol_K": 22, "ωB97M-V_Gibbs_energy_at_1_bar_kJ_per_mol": {"298 K": 108, "500 K": 103, "700 K": 97}, "D3(BJ)_dispersion's_part_of_PBE0's_value_kJ_per_mol": 0.5}, "barrier": {"path": "One step, in the reactant's spin, in which one molecule of the co-reactant binds to the centre, and passes a hydrogen to the leaving ligand's donor atom. No other mechanism was searched, and one may be faster. Any complex of the two reactants isn't calculated here. Where a Lewis acid meets a base such as NH3 or H2O, the barrier from their complex can be higher by 100 kJ/mol or more.", "no_result": "The search ended on a saddle point, at 88 kJ/mol from the separate reactants in ωB97M-V's enthalpy, but there the moving hydrogen is 2.6 Å from the N that it leaves or joins, with almost no bond to it. So that is the top of a whole molecule's turning or parting, and isn't taken as this step's barrier. The transfer itself may have no saddle, or one that was missed."}, "species": [{"species": "CoBr2", "name": "cobalt dibromide", "formula": "Br2Co", "spin": "quartet", "⟨S²⟩_in_ωB97M-V": 3.762, "spins_tried": ["doublet", "quartet"], "starts_relaxed": {"by the learned potential": 14, "by DFT, until clearly higher": 7}, "in_PBE0-D3(BJ)": {"bonds_to_the_centre": [{"ligand": "Br", "count": 2, "distances_Å": {"Co–Br": 2.216}, "bond_order": 0.74, "relaxed_force_constant_N_per_m": 219, "ligand's_intrinsic_charge_e": -0.54}], "angles_degrees": {"Br–Co–Br": [180]}, "centre's_charge_e": {"intrinsic": 1.08, "Bader": 1.02}, "centre's_intrinsic_spin_population": 2.71, "dipole_moment_D": 0.0, "highest_filled_level_eV": -8.58, "orbital_gap_eV": 4.79, "zero_point_energy_kJ_per_mol": 4.5, "entropy_at_298_K_J_per_mol_K": 307, "strongest_harmonic_infrared_bands_[cm⁻¹,km/mol]": [[411, 101]], "atoms_Å": "Co 0.000 0.000 0.000; Br -1.099 -1.861 -0.490; Br 1.099 1.861 0.490"}}, {"species": "NH3", "name": "ammonia", "formula": "H3N", "smiles": "N", "spin": "singlet"}, {"species": "CoBr(NH2)", "name": "amidobromocobalt", "formula": "H2BrCoN", "spin": "quartet", "⟨S²⟩_in_ωB97M-V": 3.762, "spins_tried": ["doublet", "quartet"], "electronic_energies_of_other_low_spins_over_this_one_kJ_per_mol": {"broken-symmetry doublet (a mixture of spins, with ⟨S²⟩ = 1.67 in ωB97M-V)": {"ωB97M-V": 92.9, "PBE0-D3(BJ)": 82.0, "r²SCAN-D4": 58.2, "ωB97M(2)": 77.3}}, "starts_relaxed": {"by the learned potential": 30, "by DFT, until clearly higher": 10}, "in_PBE0-D3(BJ)": {"bonds_to_the_centre": [{"ligand": "Br", "count": 1, "distances_Å": {"Co–Br": 2.255}, "bond_order": 0.61, "relaxed_force_constant_N_per_m": 162, "ligand's_intrinsic_charge_e": -0.63}, {"ligand": "NH2", "count": 1, "distances_Å": {"Co–N": 1.791}, "bond_order": 0.82, "relaxed_force_constant_N_per_m": 368, "ligand's_intrinsic_charge_e": -0.5}], "angles_degrees": {"Br–Co–N": [171]}, "centre's_charge_e": {"intrinsic": 1.12, "Bader": 1.07}, "centre's_intrinsic_spin_population": 2.72, "dipole_moment_D": 3.27, "highest_filled_level_eV": -7.39, "orbital_gap_eV": 4.41, "zero_point_energy_kJ_per_mol": 66.0, "entropy_at_298_K_J_per_mol_K": 323, "strongest_harmonic_infrared_bands_[cm⁻¹,km/mol]": [[422, 142], [606, 33], [712, 107], [1569, 30], [3575, 36]], "atoms_Å": "Co 0.000 0.000 0.000; Br 2.190 -0.224 -0.488; N -1.648 0.252 0.656; H -2.496 0.132 0.120; H -1.887 0.529 1.596"}}, {"species": "HBr", "name": "hydrogen bromide", "formula": "HBr", "smiles": "Br", "spin": "singlet"}], "notes_on_the_results": {"doubts": ["CCSD(T) is unsure for CoBr(NH2), whose T1 diagnostic is 0.056."]}, "run_times": ["search over shapes, conformers and spins, with the learned potential OrbMol-v2, 4 runs (2 to 5 atoms): 10 to 23 s each on 4 vCPUs (AMD EPYC).", "PBE0-D3(BJ) relaxations and vibrations, in the DFT code, 4 runs (2 to 5 atoms): 6 to 2,803 s each on 4 vCPUs (AMD EPYC).", "single points in four functionals, with PBE0's charges and bond orders, in the DFT code, 6 runs (2 to 7 atoms): 10 to 337 s each on 4 vCPUs (AMD EPYC).", "CCSD(T) in a triple-zeta basis, and MP2 in a quadruple-zeta one, in the DFT code, 2 runs (3 to 5 atoms): 143 to 188 s each on 8 vCPUs (AMD EPYC).", "CCSD(T) in a triple-zeta basis, and MP2 in a quadruple-zeta one, in the DFT code, 2 runs (2 to 4 atoms): 3 s each on 4 vCPUs (AMD EPYC).", "search for the saddle point, with the learned potential OrbMol-v2 (7 atoms): 171 s on 4 vCPUs (AMD EPYC).", "PBE0-D3(BJ) saddle search and vibrations, in the DFT code (7 atoms): 1,246 s on 4 vCPUs (AMD EPYC).", "CCSD(T) in a triple-zeta basis, and MP2 in a quadruple-zeta one, in the DFT code (7 atoms): 313 s on 16 vCPUs (AMD EPYC)."]}